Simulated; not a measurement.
{"formula": "CaMgAgZn2", "space_group": "Imm2", "property": "orbital make-up of the electronic states", "method": {"name": "r²SCAN, with Löwdin's projections of the states", "program": "our DFT code", "known_error": "In our tests on 61 crystals, our DFT code and VASP agreed within 0.05 eV on a centre and 1 point on a share nine times in ten, but another choice of orbitals often changes a share by 10 to 60% of itself, and typically moves a centre by 0.1 eV, or by 0.3 for an early metal's d and 0.7 for a metal's p."}, "notes": ["Our DFT code projects the states on free atoms' orbitals, made orthogonal by Löwdin's method, and our own script averages over energy, so counts and shares are approximate.", "A shell's centre is the mean energy of the middle 80% of its filled states, over all its element's atoms, and its marks are the means around their 10% and 90% points. Its count includes its share of the bonds, so a formally empty shell has one too.", "In our tests against measurement (in arXiv:1505.05245 and arXiv:2007.11150), r²SCAN put the d states of Zn and Cd 1.6 to 3.2 eV too high.", "Energies are from the Fermi level, and states are counted down to −12 eV, or −17 for Zn 3d. A shell may have gaps between its marks, so its centre is a mean and needn't be a level. Weight in a distant band can pull a mark far out, and the centre too.", "Densities of states are of both spins, and are converged to about 5%, except beside narrow peaks and in dips. Those at the Fermi level are averaged over about 0.1 eV, so beside a steep edge they take in its tail.", "The empty d shell of Ca is projected on for the shares, and not for the counts.", "The d shell of Ca is wide enough to take in part of the neighbours' states, so its weight at the Fermi level can be too high."], "caution": "Some of these results are doubtful; see the notes after them.", "structure": {"cell": {"a": 4.191, "b": 4.118, "c": 12.054}, "sites": [["Ca", "2a", 0, 0, 0], ["Mg", "2b", 0, 0.5, 0.2525], ["Ag", "2a", 0, 0, 0.6102], ["Zn", "2a", 0, 0, 0.3966], ["Zn", "2b", 0, 0.5, 0.7633]], "relaxed_in": "r²SCAN", "starting_structure": "a calculated one from the Alexandria database"}, "values": {"filled_shells": {"Ag 4d": {"electrons_per_atom": 9.9, "centre_eV": -5.29, "lower_mark_eV": -5.8, "upper_mark_eV": -4.8}, "Zn 3d": {"electrons_per_atom": 10.0, "centre_eV": -7.46, "lower_mark_eV": -7.7, "upper_mark_eV": -7.1}}, "states_at_the_fermi_level_per_eV_per_atom": 0.5, "mean_states_per_eV_per_atom_in_ranges_from_the_fermi_level": {"−1.5 to 0 eV": 0.39, "−0.3 to 0 eV": 0.47, "0 to 0.3 eV": 0.48, "0 to 1.5 eV": 0.45}, "shares_at_the_fermi_level_percent": {"Ca 3d": 30, "Ag 4d": 1, "the rest": 68}, "states_at_the_fermi_level_per_eV_per_atom_of_its_element": {"Ca 3d": 0.75, "Ag 4d": 0.034, "Zn 3d": 0.006}}, "ground_state": {"method": "r²SCAN", "program": "our DFT code", "energy_above_hull_meV_per_atom": 70, "magnetic_order": "none"}, "notes_on_the_results": {"notes": ["Within 1.5 eV of the Fermi level the density of states, per eV and atom and averaged over about 0.1 eV, is highest (0.50) at −0.05 eV. Within 1.5 eV of the Fermi level it is lowest (0.27) at the upper end of that range.", "The rest of the states lies in shells that aren't named, such as most elements' outer s, or in no orbital, as between the atoms. At the Fermi level it is so large that the named shells are a poor description. Most metals' empty p shells aren't projected on, so their neighbours' counts and shares take in part of that weight."]}, "run_times": {"this_property": ["Our DFT code, r²SCAN single point with density of states, 2 runs (5 atoms, 9×9×9 k-mesh, 17×17×17 k-mesh for the density of states): 26 to 31 s each on 16 vCPUs (AMD EPYC).", "Of these, the runs added for the analysis of the shells (methods run: r²SCAN) used 8.3 vCPU-minutes.", "Of these, the runs added for the analysis of the Fermi level (methods run: r²SCAN) used 6.9 vCPU-minutes.", "A calculation may also rest on runs that weren't added for it."]}}